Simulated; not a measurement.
{"formula": "Ba3Mg2As4", "space_group": "C2/m", "property": "dielectric response", "method": {"name": "r²SCAN perturbation theory for the field, and r²SCAN+rVV10 finite displacements for the vibrations, at 0 K", "program": "dft", "known_error": "In our tests against measurements, in r²SCAN, electronic permittivities were typically 5% off (81 crystals)."}, "notes": ["HSE06, or a U, can also open a gap in a crystal that is really a metal, and an insulator's response then doesn't apply to it."], "caution": "The crystal's structure or ground state is in some doubt; see the notes after the results.", "values": {"static_permittivity": null, "electronic_permittivity": null, "ionic_permittivity": null, "refractive_index": null, "principal_refractive_indices": null, "birefringence": null, "reflectance_below_the_gap": null, "electronic_polarisability_Å3_per_formula_unit": null, "static_permittivity_tensor": null, "electronic_permittivity_tensor": null, "born_charges_e": null, "infrared_active_frequencies_cm-1": null, "permittivity_that_each_adds": null, "other_optical_frequencies_cm-1": null, "highest_polar_longitudinal_frequency_cm-1": null}, "structure": {"cell": {"a": 17.124, "b": 4.563, "c": 7.296, "beta": 112.28}, "sites": [["Ba", "2a", 0, 0, 0], ["Ba", "4i", 0.1403, 0, 0.5642], ["Mg", "4i", 0.3237, 0, 0.0252], ["As", "4i", 0.207, 0, 0.1822], ["As", "4i", 0.4873, 0, 0.3204]], "relaxed_in": "r²SCAN+rVV10", "starting_structure": "a calculated one, made by putting other elements into a structure from the Materials Project or the Crystallography Open Database and relaxing it with the learned potential PET-OMat"}, "ground_state": {"method": "r²SCAN+rVV10", "program": "dft", "energy_above_hull_meV_per_atom": 7, "magnetic_order": "none"}, "notes_on_the_results": {"notes": ["No permittivity is given. In r²SCAN+rVV10 the crystal has no gap, so it screens a steady field completely.", "The crystal has no gap in r²SCAN+rVV10, and a separate run found one of 0.13 eV in HSE06.", "The remaining notes are on the crystal's structure and ground state.", "The ground state's bands, in r²SCAN+rVV10, touch or overlap only slightly, and that functional can close a real gap."]}}